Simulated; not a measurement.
{"formula": "Ba2PdPt3Zn4", "space_group": "P-4m2", "property": "orbital make-up of the electronic states", "method": {"name": "r²SCAN, with Löwdin's projections of the states", "program": "our DFT code", "known_error": "In our tests on 61 crystals, our DFT code and VASP agreed within 0.05 eV on a centre and 1 point on a share nine times in ten, but another choice of orbitals often changes a share by 10 to 60% of itself, and typically moves a centre by 0.1 eV, or by 0.3 for an early metal's d and 0.7 for a metal's p."}, "notes": ["Our DFT code projects the states on free atoms' orbitals, made orthogonal by Löwdin's method, and our own script averages over energy, so counts and shares are approximate.", "A shell's centre is the mean energy of the middle 80% of its filled states, over all its element's atoms, and its marks are the means around their 10% and 90% points. Its count includes its share of the bonds, so a formally empty shell has one too.", "In our tests against measurement (in arXiv:1505.05245 and arXiv:2007.11150), r²SCAN put the d states of Zn and Cd 1.6 to 3.2 eV too high.", "Energies are from the Fermi level, and states are counted down to −12 eV, or −17 for Ba 5p and Zn 3d. A shell may have gaps between its marks, so its centre is a mean and needn't be a level. Weight in a distant band can pull a mark far out, and the centre too.", "Densities of states are of both spins, and are converged to about 5%, except beside narrow peaks and in dips. Those at the Fermi level are averaged over about 0.1 eV, so beside a steep edge they take in its tail.", "The empty d shell of Ba is projected on for the shares, and not for the counts.", "The d shell of Ba is wide enough to take in part of the neighbours' states, so its weight at the Fermi level can be too high.", "These states are calculated without spin–orbit coupling, which would split Ba 5p and Pt 5d."], "caution": "Some of these results are doubtful; see the notes after them.", "values": {"filled_shells": {"Ba 5p": {"electrons_per_atom": 6.0, "centre_eV": -13.4, "lower_mark_eV": -13.6, "upper_mark_eV": -12.6}, "Pd 4d": {"electrons_per_atom": 9.6, "centre_eV": -2.9, "lower_mark_eV": -4.5, "upper_mark_eV": -2.0}, "Pt 5d": {"electrons_per_atom": 9.4, "centre_eV": -2.97, "lower_mark_eV": -4.6, "upper_mark_eV": -2.1}, "Zn 3d": {"electrons_per_atom": 10.0, "centre_eV": -7.28, "lower_mark_eV": -7.5, "upper_mark_eV": -6.9}}, "states_at_the_fermi_level_per_eV_per_atom": 0.26, "mean_states_per_eV_per_atom_in_ranges_from_the_fermi_level": {"−1.5 to 0 eV": 0.33, "−0.3 to 0 eV": 0.24, "0 to 0.3 eV": 0.37, "0 to 1.5 eV": 0.5}, "shares_at_the_fermi_level_percent": {"Ba 5d": 23, "Pt 5d": 16, "Pd 4d": 6, "Zn 3d": 1, "the rest": 54}, "states_at_the_fermi_level_per_eV_per_atom_of_its_element": {"Ba 5d": 0.31, "Pd 4d": 0.15, "Pt 5d": 0.14, "Zn 3d": 0.005}}, "structure": {"cell": {"a": 4.456, "c": 10.412}, "sites": [["Ba", "2g", 0, 0.5, 0.2455], ["Pd", "1a", 0, 0, 0], ["Pt", "1b", 0.5, 0.5, 0], ["Pt", "2g", 0, 0.5, 0.6271], ["Zn", "1c", 0.5, 0.5, 0.5], ["Zn", "1d", 0, 0, 0.5], ["Zn", "2g", 0, 0.5, 0.8766]], "relaxed_in": "r²SCAN", "starting_structure": "a calculated one from the Alexandria database"}, "ground_state": {"method": "r²SCAN", "program": "our DFT code", "energy_above_hull_meV_per_atom": 19, "magnetic_order": "none"}, "notes_on_the_results": {"notes": ["Within 1.5 eV of the Fermi level the density of states, per eV and atom and averaged over about 0.1 eV, is highest (0.67) at +1.45 eV. Within 1.5 eV of the Fermi level it is lowest (0.23) at −0.70 eV.", "The rest of the states lies in shells that aren't named, such as most elements' outer s, or in no orbital, as between the atoms. At the Fermi level it is so large that the named shells are a poor description. Most metals' empty p shells aren't projected on, so their neighbours' counts and shares take in part of that weight."]}, "run_times": {"this_property": ["Our DFT code, r²SCAN single point with density of states, 2 runs (10 atoms, 256 k-points, 1,575-point k-mesh for the density of states): 34 to 37 s each on 16 vCPUs (AMD EPYC).", "Of these, the runs added for the analysis of the shells (methods run: r²SCAN) used 9.1 vCPU-minutes.", "Of these, the runs added for the analysis of the Fermi level (methods run: r²SCAN) used 9.9 vCPU-minutes.", "A calculation may also rest on runs that weren't added for it."]}}